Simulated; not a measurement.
{"formula": "C7H13IO5", "space_group": "C2", "property": "relaxed structure and formation energy", "method": {"name": "r²SCAN+rVV10", "program": "dft", "known_error": "On molecular and organic crystals with hydrogen in our tests, none with a Hubbard U, it put 14 formation energies 0.1 eV per atom below their measured enthalpies, and made volumes 5% too small, on average. Its competing phases and elements may have used any of our builds. Put on one zero, their energies agreed within 0.13 meV per atom in nine of ten, but about one magnetic run in fifty ended in another state."}, "notes": ["The values with spin–orbit coupling rest on a further run, with no atom moved. All the others leave it out.", "The hull is built from a list of measured and predicted phases of these elements, in the same method. Most of those were relaxed by a learned potential and then loosely by DFT, which in a few left the potential's cell as it was.", "The formation energy leaves out zero-point energy, which matters with so much hydrogen.", "The cohesive energy is relative to free atoms, and not to free molecules.", "An organic compound can lie far above the hull and still keep, since its bonds change only over high barriers.", "The groups are judged by their atoms' distances, and leave out bonds to metals.", "A label such as C1 counts that element's sites, in the structure's order.", "The formation energy is relative to graphite, H₂ molecules, O₂ molecules and solid I₂.", "Our list of phases has no other structure of this formula, so none was compared.", "In a crystal of molecules, the gap in r²SCAN+rVV10 was typically 35 to 45% narrower than by G₀W₀ in our tests."], "values": {"formation_energy_eV_per_atom": -0.44, "energy_above_hull_meV_per_atom": 222, "cohesive_energy_eV_per_atom": 4.29, "band_gap_eV": 4.07, "gap_is_direct": true, "least_direct_gap_eV": 4.07, "density_g_per_cm3": 2.06, "volume_Å3_per_atom": 9.43, "magnetic_order": "none", "formation_energy_with_spin_orbit_eV_per_atom": -0.439, "band_gap_with_spin_orbit_eV": 3.98, "least_direct_gap_with_spin_orbit_eV": 3.98, "covalent_groups_of_non_metals_per_formula_unit": {"C7H11IO4": 1, "H2O": 1}, "dimensions_of_bonding": 0, "is_polar": true, "nearest_neighbours_Å": {"H–O": 0.98, "C–H": 1.08, "C–C": 1.33, "C–O": 1.41, "C–I": 2.11}, "neighbours": {"C1": "3 H (2 at 1.09 and 1 at 1.10 Å) and 1 O at 1.43 Å", "C2, C3, C5 and C6": "1 H at 1.09 to 1.10 Å, 1 O at 1.41 to 1.43 Å and 2 C at 1.50 to 1.53 Å", "C4": "2 C at 1.33 and 1.51 Å (124° apart) and 1 I at 2.11 Å", "C7": "1 H at 1.08 Å and 2 C at 1.33 and 1.50 Å (C–C–C 123°)", "H1, H3, H8 and H13": "1 O at 0.98 to 0.99 Å, facing 1 O at 1.66 to 1.72 Å (O–H···O 160 to 175°)", "H2, H4, H5, H7, H9, H10, H11 and H12": "1 C at 1.08 to 1.10 Å", "H6": "1 O at 0.98 Å, facing 1 O at 1.81 Å (O–H···O 159°)", "O1, O3 and O5": "1 H at 0.98 to 0.99 Å and 1 C at 1.41 to 1.42 Å", "O2": "2 H at 0.98 and 0.99 Å (106° apart)", "O4": "2 C at 1.43 Å (113° apart)", "I": "1 C at 2.11 Å"}, "lowest_mixture_of_other_formulas": [{"formula": "(H3O)I·3H2O", "space_group": "P2_1", "share_of_atoms": 0.538, "formation_energy_eV_per_atom": -0.954, "structure_is_by_analogy": true}, {"formula": "C", "share_of_atoms": 0.25}, {"formula": "H2O", "space_group": "R-3", "share_of_atoms": 0.115, "formation_energy_eV_per_atom": -1.067, "structure_is_from": "the Materials Project"}, {"formula": "CH4", "space_group": "I-43m", "share_of_atoms": 0.096, "formation_energy_eV_per_atom": -0.258, "structure_is_from": "the Materials Project"}], "energy_above_that_mixture_meV_per_atom": 222}, "structure": {"cell": {"a": 17.356, "b": 4.631, "c": 13.148, "beta": 111.85}, "sites": [["C", "4c", 0.087, 0, 0.1644], ["C", "4c", 0.102, 0.2574, 0.7053], ["C", "4c", 0.1216, 0.3469, 0.6055], ["C", "4c", 0.1621, 0.413, 0.8038], ["C", "4c", 0.2121, 0.2764, 0.6274], ["C", "4c", 0.2305, 0.9581, 0.2786], ["C", "4c", 0.2377, 0.4948, 0.8126], ["H", "4c", -0.0004, 0.4995, 0.6646], ["H", "4c", 0.0276, 0.9088, 0.1582], ["H", "4c", 0.0367, 0.988, 0.3582], ["H", "4c", 0.0911, 0.2231, 0.1937], ["H", "4c", 0.0913, -0.0027, 0.0835], ["H", "4c", 0.1053, 0.7918, 0.3437], ["H", "4c", 0.0824, 0.2201, 0.5348], ["H", "4c", 0.0908, 0.6913, 0.5099], ["H", "4c", 0.1128, 0.0246, 0.7177], ["H", "4c", 0.2237, 0.1736, 0.3098], ["H", "4c", 0.221, 0.0988, 0.1134], ["H", "4c", 0.2217, 0.049, 0.6513], ["H", "4c", 0.2411, 0.5055, 0.5161], ["O", "4c", 0.0177, 0.2996, 0.6876], ["O", "4c", 0.0635, 0.7974, 0.3773], ["O", "4c", 0.1048, 0.6452, 0.5878], ["O", "4c", 0.1502, 0.8247, 0.2405], ["O", "4c", 0.2306, 0.3034, 0.5314], ["I", "4c", 0.1231, 0.4917, 0.9353]], "relaxed_in": "r²SCAN+rVV10", "before_relaxation": {"source": "a measured one from the Crystallography Open Database", "space_group": "C2", "cell": {"a": 17.583, "b": 4.712, "c": 13.413, "beta": 111.36}, "sites": [["C", "4c", 0.0828, 0, 0.1598], ["C", "4c", 0.1098, 0.249, 0.7035], ["C", "4c", 0.1325, 0.3383, 0.6081], ["C", "4c", 0.1662, 0.3998, 0.8027], ["C", "4c", 0.2229, 0.2757, 0.6345], ["C", "4c", 0.2241, 0.9552, 0.2717], ["C", "4c", 0.2412, 0.483, 0.8157], ["H", "4c", 0.0134, 0.46, 0.67], ["H", "4c", 0.0311, 0.9229, 0.1525], ["H", "4c", 0.0433, 0.9501, 0.378], ["H", "4c", 0.0855, 0.1878, 0.1853], ["H", "4c", 0.0892, 0.0028, 0.0926], ["H", "4c", 0.0918, 0.775, 0.3493], ["H", "4c", 0.0994, 0.2299, 0.5455], ["H", "4c", 0.1049, 0.6719, 0.5285], ["H", "4c", 0.1198, 0.0444, 0.7134], ["H", "4c", 0.2178, 0.1452, 0.2966], ["H", "4c", 0.2256, 0.0587, 0.1195], ["H", "4c", 0.2336, 0.0777, 0.6532], ["H", "4c", 0.239, 0.4938, 0.5268], ["O", "4c", 0.0254, 0.29, 0.6824], ["O", "4c", 0.0586, 0.7876, 0.3785], ["O", "4c", 0.1156, 0.6328, 0.5916], ["O", "4c", 0.145, 0.8259, 0.233], ["O", "4c", 0.2461, 0.3283, 0.5453], ["I", "4c", 0.1233, 0.468, 0.9283]]}}, "measured": ["Measured at 150 K: a = 17.583 Å, b = 4.712 Å, c = 13.413 Å and β = 111.36° (The Journal of organic chemistry, 2017; COD 4032222). The relaxed volume is 5.2% smaller. In the measured cell, the relaxed fractional coordinates put the farthest atom 0.31 Å from its measured place."], "notes_on_the_results": {"notes": ["DFT reaches this structure both by itself and after a learned potential has taken the relaxation's first steps. No distortion of lower symmetry was looked for, except any that an order of spins or orbitals brings, so the crystal may be unstable against one.", "Its volume ends 5% smaller than in the measured structure from which it began. The calculation leaves out thermal and zero-point expansion.", "The strongest bonds, judged by their lengths, form separate C₇H₁₁O₄I and H₂O groups, and the shortest contact between those is H–O at 1.66 Å. That joins two of one kind of part, and not parts of different kinds. Between atoms other than H it is O–O at 2.63 Å.", "No moments survive from a start with parallel spins.", "The band gap is direct, at the zone-boundary point k = (0, 0, 0.5). Here k is in the reciprocal axes of the conventional cell."]}, "run_times": {"relaxation_and_ground_state": ["The learned potential PET-MAD, first guess at the structure, which DFT may not use (52 atoms): 26 s on 4 vCPUs (Intel Xeon).", "r²SCAN+rVV10 single point, 3 runs (52 atoms, 25 k-points): from 13 s to 28 s (spin-polarised) on 16 vCPUs (Intel Xeon), summing to 63 s.", "r²SCAN+rVV10 relaxation, 3 runs (52 atoms): from 45 s (120 k-points, 2 steps) to 57 s (25 k-points, 15 steps) on 16 vCPUs (Intel Xeon), summing to 2.5 min.", "r²SCAN+rVV10 single point with band energies, 2 runs (52 atoms, 25 k-points): 16 s (bands at 18 k-points) and 43 s (bands at 64 k-points) on 16 vCPUs (Intel Xeon).", "r²SCAN+rVV10+SOC single point with band energies (52 atoms, 25 k-points, bands at 9 k-points): 40 s on 16 vCPUs (Intel Xeon).", "Together these used 85 vCPU-minutes."]}}